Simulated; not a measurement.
{"step": "Hf(NH2)CpCl2* → Hf(NH2)Cl2* + (Cp)*", "abbreviations": {"Cp": "cyclopentadienyl, C5H5"}, "face": "HfN(100)", "about": "Part of a network of reactions for the thermal atomic layer deposition of HfN on itself. The slab was cut from the crystal at rev-vdW-DF2's lattice (a = 4.529 Å), and is 6.9 Å thick, with its lowest 50% of atoms held and Hf and N outermost. In rev-vdW-DF2 it had the lowest surface energy of 6 endings with the film's own formula, of 6 low-index faces that aren't polar, each in its smallest cell. In rev-vdW-DF2's tests of this slab with Cl, CO and an adatom, a finer k-mesh than the energies' moved an energy of adsorption by up to 0.02 eV (1.1%), a wider cell (where the site was the same) by 0.01 eV (0.6%), and more held layers by 0.07 eV (3.0%), where the percentages are of those energies' mean size. Its low work function can bring the program's warning of density in the vacuum, but 7.5 Å more vacuum moved the energies of NH₃, NH₂ and Br by at most 0.001 eV (0.1% of their binding). Vibrations are taken on a rigid slab, so by the reduced mass the stretch of a bond to one of its N, other than H's, can be a quarter or more too low.", "method": "Plane-wave PAW DFT in our DFT code. rev-vdW-DF2 made the structures and vibrations, from starts that learned potentials proposed, and r²SCAN+rVV10, optB88-vdW and RPBE are single points on those structures. optB88-vdW is close kin to rev-vdW-DF2, so their agreement shows little, and RPBE has no dispersion, so it binds large fragments too weakly. A star marks what is adsorbed. Each fragment is alone in its cell on a clean face, where a film that grows is crowded and rough. Energies are electronic, with no zero-point energy unless they say so. The slab is Hf40N40, with its lowest 40 atoms held, in a cell of 1.03 nm² by 25 Å, with a dipole correction. Its k-mesh is 2×2 shifted for structures and 3×3 for energies, which are extrapolated from a Gaussian smearing of 0.2 eV. Each energy had a search for lower electronic states. rev-vdW-DF2's also tested for a magnet, and the other methods have spin only where it found one. Wavenumbers are with the slab held still, so by the reduced mass the stretch of a bond to one of its atoms is too low, by up to about half where that atom is much the lighter. Reactants and products are each at their lowest found, and apart, from runs that aren't among those timed here. Atoms count as bonded within 1.22 times the sum of their covalent radii plus 0.1 Å, and hollows of different stacking aren't told apart.", "search": "The learned potential PET-MAD began 32 scans, and refined the lowest, which it also tried at 24 other places. Another learned potential climbed from 32 copies of the lowest tops. DFT tried 2 of the lowest paths, and a lower one may exist. Moves between sites and conformers are taken to be faster than the step. One calculator jumped between all these structures, which is the likely cause of any warning on its trajectory's energy.", "known_errors": ["Against 15 barriers of small molecules on Ru, Rh, Ir and NiAl, derived from measurements (three are those of functionals that match molecular beams, one of them RPBE), the mean absolute error was 0.41 eV (46% of the mean size) in rev-vdW-DF2, 0.50 (55%) in r²SCAN+rVV10, 0.35 (39%) in optB88-vdW and 0.16 (18%) in RPBE. On average rev-vdW-DF2 put the 7 from the gas 0.56 eV (77%) too low, the 5 splittings on the surface 0.29 eV (31%) too low and the 3 recombinations 0.28 eV (22%) too high. In rev-vdW-DF2, 29 differences between them of over 0.2 eV (0.87 on average) were 58% off, and 86% had the right sign. So rev-vdW-DF2 missed our pass mark (0.2 eV and 25%, with differences under 50% off and 85% right in sign). RPBE met it. Trends between faces are barely tested. No measured case had a halogen, a precursor or a large ligand, or was on Mo or a silicide.", "In all 26 whole reactions that were checked against tabulated enthalpies (of metal halides, carbonyls and RuO₄), all four methods put the way from the gaseous precursor to the film too far uphill, by a mean 1.6 to 1.9 eV a molecule (47% to 57% of the mean size). Their spread doesn't show this error, and how it's shared among the steps is unknown.", "A random 162 steps were searched again on PET-MAD alone, about three times as hard and from another seed. In rev-vdW-DF2 its top was over 0.1 eV lower (about 14% of a typical barrier) in 24, and that much higher in 11. Only 10 of the lower ones were converged saddles that lead to the products, and those were at most 0.5 eV lower.", "As a test of the program alone, VASP made r²SCAN+rVV10 single points on the same structures for 1099 steps of smaller fragments without spin. Its barriers differed from our DFT code's by a mean 0.004 eV (0.6% of their mean size), and by at most 0.03."], "outcome": "The top is a saddle that was converged on DFT's forces, with a negative curvature along its mode. DFT relaxations from its two sides gave the structures before and after it. Those could stop at 0.05 eV/Å, so either may be a shelf and no true minimum.", "top_above_the_reactants_eV": {"rev-vdW-DF2": 0.87, "r²SCAN+rVV10": 0.84, "optB88-vdW": 0.81, "RPBE": 1.07, "range": "0.26 eV, 29% of their mean size (0.06 eV without RPBE)"}, "reaction_energy_eV": {"rev-vdW-DF2": 0.58, "r²SCAN+rVV10": 0.48, "optB88-vdW": 0.51, "RPBE": 0.59, "range": "0.11 eV, 20% of their mean size (0.10 eV without RPBE)", "signs": "agree"}, "rates": {"about": "By transition-state theory, at kT/h over the highest in free energy of the top and the two sides, with no tunnelling, diffusion or count of equivalent paths. Where two fragments meet, a constant is per site, and is to be multiplied by both coverages. The adsorbate's atoms vibrate harmonically on a rigid slab, with imaginary modes and those under 50 cm⁻¹ raised to that, which understates the entropy of what is loosely bound.", "°C": [200, 300, 400], "forward": {"rev-vdW-DF2_zero_point_change_to_the_top_eV": -0.11, "rev-vdW-DF2_prefactor_over_the_top_at_300_°C_per_s": "4.9e+13", "log10_rate_constant_per_s": {"rev-vdW-DF2": [5.5, 7.0, 8.1], "r²SCAN+rVV10": [5.9, 7.3, 8.3], "optB88-vdW": [6.2, 7.6, 8.6], "RPBE": [3.4, 5.2, 6.6], "range": [2.8, 2.4, 2.0], "range_without_RPBE": [0.7, 0.6, 0.5]}}, "backward": {"rev-vdW-DF2_zero_point_change_to_the_top_eV": -0.03, "rev-vdW-DF2_prefactor_over_the_top_at_300_°C_per_s": "2.7e+12", "log10_rate_constant_per_s": {"rev-vdW-DF2": [9.6, 10.1, 10.5], "r²SCAN+rVV10": [8.9, 9.5, 10.0], "optB88-vdW": [9.6, 10.1, 10.5], "RPBE": [7.5, 8.4, 9.0], "range": [2.1, 1.7, 1.5], "range_without_RPBE": [0.7, 0.6, 0.5]}}}, "in_rev-vdW-DF2": {"apart": {"Hf(NH2)CpCl2*": "Hf to 4 Hf and 1 N; C to 1 Hf; Cl to 1 Hf (×2); N to 1 Hf", "Hf(NH2)Cl2*": "Hf to 4 Hf and 1 N; Cl to 1 Hf (×2); N to 1 Hf", "(Cp)*": "C to 1 Hf (×2)"}, "along_the_path": {"before": {"eV_against_the_top_on_the_structures_mesh": -0.62, "parting_Hf1–C4_Å": 2.48, "bonded": "Hf to 4 Hf and 1 N; C to 1 Hf (×3); Cl to 1 Hf (×2); N to 1 Hf"}, "top": {"eV_against_the_top_on_the_structures_mesh": 0.0, "parting_Hf1–C4_Å": 3.58, "bonded": "Hf to 4 Hf and 1 N; C to 1 Hf (×3); Cl to 1 Hf (×2); N to 1 Hf"}, "after": {"eV_against_the_top_on_the_structures_mesh": -0.12, "parting_Hf1–C4_Å": 4.13, "bonded": "Hf to 4 Hf and 1 N; C to 1 Hf (×2); Cl to 1 Hf (×2); N to 1 Hf"}}, "at_the_top": {"bonds_to_the_slab_Å": {"Hf1–N(s)": [2.08], "Hf1–Hf(s)": [3.01, 3.1, 3.12, 3.28], "C4–Hf(s)": [2.84], "C6–Hf(s)": [2.8], "C8–Hf(s)": [2.86], "Cl12–Hf(s)": [2.68], "Cl13–Hf(s)": [2.69], "N14–Hf(s)": [2.32]}, "own_bonds_Å": {"C2–C4": 1.43, "C4–C6": 1.43, "C6–C8": 1.42, "C2–C10": 1.42, "C8–C10": 1.42, "Hf1–Cl12": 2.49, "Hf1–Cl13": 2.48, "Hf1–N14": 2.17}, "bader_charge_e": -1.09, "bader_charges_e": {"Hf1": 1.67, "C2": -0.14, "C4": -0.17, "C6": -0.17, "C8": -0.15, "C10": -0.13, "Cl12": -0.73, "Cl13": -0.7, "N14": -1.33}, "work_function_eV": {"clean": 2.87, "with_it": 3.21}, "d_band_centre_of_the_bonded_atoms_when_clean_eV": 1.44, "moment_of_the_cell_μB": 0.6, "largest_move_of_a_slab_atom_Å": 0.2, "wavenumbers_cm-1": "75i 41 51 64 72 81 89 138 149 156 163 168 202 227 258 275 309 474 489 580 584 589 597 639 681 700 753 797 827 835 972 980 1015 1037 1094 1219 1324 1340 1393 1399 1480 3003 3061 3088 3096 3116 3338 3409", "structure_Å": "Hf1 0.00 0.00 2.05; C2 -2.82 -3.21 2.60; H3 -3.43 -2.32 2.79; C4 -1.40 -3.25 2.59; H5 -0.73 -2.46 2.95; C6 -1.00 -4.62 2.51; H7 0.00 -5.00 2.73; C8 -2.18 -5.41 2.49; H9 -2.21 -6.50 2.58; C10 -3.30 -4.54 2.54; H11 -4.35 -4.84 2.64; Cl12 2.04 -1.31 2.63; Cl13 0.98 2.20 2.65; N14 -2.04 0.72 2.31; H15 -2.16 1.57 2.86; H16 -2.76 0.07 2.61; Hf(s) 0.95 1.96 -0.02; Hf(s) 1.97 -1.16 -0.05; Hf(s) -2.16 0.90 0.00; Hf(s) -1.14 -2.23 -0.05; N(s) -0.10 -0.14 -0.02; Hf(s) -0.12 -5.18 -0.09; Hf(s) -3.13 -6.17 -0.11"}}, "run_times": ["a search for a fragment's poses with the learned potential PET-MAD (96 atoms): 754 s on 16 vCPUs (AMD EPYC).", "a search for a step's saddles with the learned potential PET-MAD (96 atoms): 3,057 s on 16 vCPUs (Intel Xeon).", "rev-vdW-DF2 search for a saddle and its ends in our DFT code, with the learned potential PET-MAD choosing the steps (96 atoms): 1,621 s on 16 vCPUs (AMD EPYC).", "rev-vdW-DF2 relaxation of a slab in our DFT code (80 atoms): 41 s on 16 vCPUs (AMD EPYC).", "rev-vdW-DF2 single point on a slab in our DFT code, with a search for lower electronic states, 3 runs (80 to 96 atoms): 50 to 737 s each on 16 vCPUs (AMD EPYC, Intel Xeon).", "r²SCAN+rVV10 single point on a slab in our DFT code, with a search for lower electronic states, 2 runs (80 to 96 atoms): 185 to 1,215 s each on 16 vCPUs (AMD EPYC).", "optB88-vdW single point on a slab in our DFT code, with a search for lower electronic states, 2 runs (80 to 96 atoms): 68 to 513 s each on 16 vCPUs (AMD EPYC).", "RPBE single point on a slab in our DFT code, with a search for lower electronic states, 2 runs (80 to 96 atoms): 60 to 354 s each on 16 vCPUs (AMD EPYC).", "searches for saddles and their ends with a learned potential, and not DFT (96 atoms): 19 s on one shared H100.", "rev-vdW-DF2 force constants of an adsorbate by finite differences in our DFT code, 3 runs (96 atoms): 778 to 924 s each on 16 vCPUs (AMD EPYC)."]}